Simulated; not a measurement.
{"title": "Infrared bands before and after a step. First ligand exchange, on hydroxylated monoclinic HfO₂(-111), with 2.3 terminal OH and 2.3 bridging OH per nm²: ZrCl₄ binds at O–H and loses Cl as HCl", "sort": "first ligand exchange", "process": "Steps of this sort occur in a precursor's half-cycle of atomic layer deposition. These molecules and this surface are one of many combinations that were calculated for comparison, and need not be a working process.", "equation": "O–H* + ZrCl₄ → O–ZrCl₃* + HCl", "notation": "A star marks what is bound to the surface.", "surface": "hydroxylated monoclinic HfO₂(-111), with 2.3 terminal OH and 2.3 bridging OH per nm²", "molecules": ["ZrCl₄, zirconium tetrachloride", "HCl, hydrogen chloride"], "series": [{"series": "on several surfaces: ZrCl₄ binds at X–H and loses Cl as HCl", "what_changes": "the surface", "here": "hydroxylated monoclinic HfO₂(-111), with 2.3 terminal OH and 2.3 bridging OH per nm²"}, {"series": "on hydroxylated monoclinic HfO₂(-111), with 2.3 terminal OH and 2.3 bridging OH per nm²: MCl₄ binds at O–H and loses Cl as HCl", "what_changes": "the central atom M", "here": "Zr"}, {"series": "on hydroxylated monoclinic HfO₂(-111), with 2.3 terminal OH and 2.3 bridging OH per nm²: ZrL₄ binds at O–H and loses L as HL", "what_changes": "the ligand L", "here": "Cl"}, {"series": "on hydroxylated monoclinic HfO₂(-111), with 2.3 terminal OH and 2.3 bridging OH per nm²: ZrCl₄ loses one Cl after another, the first as it arrives from the gas", "what_changes": "the number of ligands already lost", "here": 0}], "method": {"structures": "The slab was cut from the bulk crystal, with 3 trilayers, of which the lowest is held. Water was split on it, at places that were sought with the learned potential PET-MAD and ranked in r²SCAN+rVV10. Its back has the same ending, which is held too. The cell has r²SCAN+rVV10's own lattice constants. A terminal OH can lean over to bridge two Hf at almost no change of energy, so an adsorbate can move it. On the like face of ZrO₂ every OH is bridging. A learned potential (or in a few steps a rule) proposed the step's product, and r²SCAN+rVV10 in our DFT code relaxed it and the surface before the step. Lower forms may exist. The periodic cell is 11.87 by 12.09 Å at 114°, with about 10 Å of vacuum along z. For this record each method relaxed all but the 45 held atoms again, in that same cell, by our quasi-Newton optimiser on VASP's forces, to 0.015 eV/Å unless a doubt says otherwise.", "dft": "Plane-wave PAW DFT in VASP 6.6.1, with a cutoff of 520 eV, the Γ point alone, Gaussian smearing of 0.01 eV, a dipole correction, and no spin unless a note says so. A value is r²SCAN+rVV10's unless it names another method.", "vibrations": "Each method's force constants are from central differences of its forces, at ±0.03 Å, or ±0.015 Å for an H on C, N, O, F or another H. Only the atoms whose positions are listed move: the added and the reacting groups, some other groups whose bond to H the step stretches, shortens or turns, and some of the atoms that hold them. The others are held in place, and atoms that a translation of the slab relates share their constants.", "bands": "A band gathers nearby modes with one assignment, and gives their summed intensity and their mean wavenumber, weighted by the intensities of r²SCAN+rVV10's modes. Another method's modes, and those with every moving H replaced by D, are matched by overlap, and left out where that is poor. Modes under 300 cm⁻¹ aren't given, nor the slab's own, nor most that are dark because like groups move out of phase. A band's coupling is the kinetic energy that the held neighbours would have as free masses, as a share of its own. It's stated from 4%, where the band is less sure, and the band is left out from 8%, or from 30% for a ligand's own motion. Some that are given still lie among the slab's own phonons, and would mix with them.", "assignments": "Our code makes the assignments, by each bond's share of the potential energy and the bends' kinetic energies. Shares are rough for bends, and for bonds in a ring or a bridge, so a name with a share under half is unsure too. “On” lists a group's bonded neighbours, and a dash says nothing of a bond's order. Symmetric and antisymmetric compare a bridge's bonds to like atoms, and otherwise the like bonds of the atom that is named first. A skeletal bend changes the directions of the named atom's bonds to heavy atoms. Its share is scaled down above 1100 cm⁻¹, where such motion is mostly recoil. A group is called hydrogen-bonded if its H points towards a C, N, O or F within 2.2 Å, and weakly so within 2.6 Å. Those limits are 2.3 and 2.9 Å for a heavier chalcogen or halogen, and 1.8 and 2.05 Å for a hydride. A force constant is the Cartesian one between the bond's two atoms, along the bond, and not a valence one.", "intensities": "An intensity is the usual double-harmonic one, per mole of cells, for only the named directions of the field. The normal one is from the slope of the whole cell's dipole, so it includes the slab's screening, and is that for a field in the vacuum. That slope is found from the forces in fields of ±0.1 V/Å in PBEsol, and otherwise from the displacements. The in-plane one sums both directions, from PBEsol's Born charges by perturbation theory, with no dipole correction. These are rough on so few k-points, and what their sum misses zero by is taken off the slab's own heavy atoms. ", "anharmonicity": "“With anharmonicity” is an estimate for stretches of H, which takes each bond as a Morse oscillator whose exponent is from DFT's forces at ±0.06 Å, with one exponent for all of a carbon's H. It's rough for hydrogen-bonded groups."}, "known_errors": ["Against 27 measured bands of groups on oxides and nitrides, mostly as powders or films, r²SCAN+rVV10's wavenumbers (with anharmonicity for stretches of H, and otherwise harmonic) are a median 1.5% off, or 27 cm⁻¹, with 11 too high. 25 are within 6%, and the worst is 9% off. Of 24 differences of 20 cm⁻¹ or more between like bands, 19 have the right sign, and their median error is 60%. 2 more measured bands couldn't be matched with a calculated one. 1 hadn't finished, and couldn't turn the verdict. That missed our marks, which were a median of 2.5%, nine in ten within 6%, four signs in five, and differences to 50%.", "Intensities weren't checked on surfaces. In 21 measured bands of 8 small gases, r²SCAN+rVV10's are a median 18% off, and lie between 0.7 and 1.6 times the measured ones, which are themselves unsure by 10 to 20%.", "On 10 structures, letting one more shell of atoms move moved the bands above 1200 cm⁻¹ by a median of under 0.1% (at most 0.9%), and moved or split the lower ones by a median 0.7% (at most 7.4%). The former's intensities of over 10 km/mol changed by a median of under 1% (at most 87%).", "On 10 structures, a cutoff of 800 eV with finer grids (or on a metal a finer k-mesh and semicore shells) moved the bands above 1200 cm⁻¹ by a median 0.4% (at most 0.9%), and moved or split the lower ones by a median 0.2% (at most 2.1%). The former's intensities of over 10 km/mol changed by a median 3% (at most 25%).", "Wavenumbers are unscaled, and are for this one structure at rest, with its periodic images moving in phase. Overtones, Fermi resonances, line widths, temperature, other conformers and sites, and coupling to groups that are held are all left out."], "before_the_step": {"moving_atoms": "HfH₃O₄", "modes_given": "10 of 24", "bands": [{"assignment": "O–H stretch of OH on Hf", "at": "O122", "modes": 1, "harmonic_per_cm": {"r²SCAN+rVV10": 3811, "rev-vdW-DF2": 3684, "PBEsol": 3703}, "with_anharmonicity_per_cm": 3625, "harmonic_with_D_per_cm": 2774, "bond_Å": {"r²SCAN+rVV10": 0.961, "rev-vdW-DF2": 0.972, "PBEsol": 0.972}, "force_constant_eV_per_Å2": 49.7}, {"assignment": "O–H stretch of hydrogen-bonded OH on two Hf", "at": "O116 O117", "modes": 2, "harmonic_per_cm": {"r²SCAN+rVV10": 3113, "rev-vdW-DF2": 2947, "PBEsol": 2686}, "with_anharmonicity_per_cm": 2814, "harmonic_with_D_per_cm": 2271, "bond_Å": {"r²SCAN+rVV10": 0.997, "rev-vdW-DF2": 1.012, "PBEsol": 1.029}, "force_constant_eV_per_Å2": 34.0, "hydrogen_bond": "1.73 Å from H to O"}, {"assignment": "bend of OH on two Hf", "at": "O116 O117", "modes": 2, "harmonic_per_cm": {"r²SCAN+rVV10": 1083, "rev-vdW-DF2": 1075, "PBEsol": 1138}, "range_per_cm": [1079, 1088], "harmonic_with_D_per_cm": 786}, {"assignment": "bend of OH on two Hf", "at": "O116 O117", "modes": 2, "harmonic_per_cm": {"r²SCAN+rVV10": 937, "rev-vdW-DF2": 939, "PBEsol": 1014}, "range_per_cm": [925, 946], "harmonic_with_D_per_cm": 682}, {"assignment": "bend of OH on Hf", "at": "O122", "share_percent": 80, "modes": 1, "harmonic_per_cm": {"r²SCAN+rVV10": 692, "rev-vdW-DF2": 680, "PBEsol": 686}}, {"assignment": "Hf–O stretch of OH on Hf", "at": "O122", "share_percent": 54, "mixed_with": "motion of the slab's own bonds (25%); torsion of OH on Hf (16%)", "coupling_percent": 4, "modes": 1, "harmonic_per_cm": {"r²SCAN+rVV10": 539, "rev-vdW-DF2": 527}, "normal_intensity_km_per_mol": {"r²SCAN+rVV10": 1.3, "rev-vdW-DF2": 14}, "bond_Å": {"r²SCAN+rVV10": 2.037, "rev-vdW-DF2": 2.05, "PBEsol": 2.049}, "force_constant_eV_per_Å2": 12.6}, {"assignment": "torsion of OH on Hf", "at": "O122", "share_percent": 61, "modes": 1, "harmonic_per_cm": {"r²SCAN+rVV10": 534, "rev-vdW-DF2": 519}, "harmonic_with_D_per_cm": 403}], "strongest_left_out_for_their_coupling": ["antisymmetric Hf–O stretch of OH on two Hf", "symmetric Hf–O stretch of OH on two Hf"], "positions_Å": "O96 5.59 1.39 13.48; Hf98 7.59 1.93 13.55; O116 6.02 -0.96 14.84; O117 12.28 2.72 14.84; H119 6.53 -0.21 15.24; H120 12.80 3.47 15.24; O122 7.30 1.33 15.47; H125 8.08 1.29 16.02"}, "after_the_step": {"moving_atoms": "Hf₄ZrH₂O₄Cl₃", "modes_given": "9 of 42", "bands": [{"assignment": "O–H stretch of OH on Hf and Zr", "at": "O122", "modes": 1, "harmonic_per_cm": {"r²SCAN+rVV10": 3779, "rev-vdW-DF2": 3647, "PBEsol": 3650}, "with_anharmonicity_per_cm": 3590, "harmonic_with_D_per_cm": 2750, "normal_intensity_km_per_mol": {"r²SCAN+rVV10": 1.3, "rev-vdW-DF2": 0.8, "PBEsol": 0.2}, "bond_Å": {"r²SCAN+rVV10": 0.963, "rev-vdW-DF2": 0.974, "PBEsol": 0.975}, "force_constant_eV_per_Å2": 48.6}, {"assignment": "O–H stretch of hydrogen-bonded OH on two Hf", "at": "O117", "modes": 1, "harmonic_per_cm": {"r²SCAN+rVV10": 3073, "rev-vdW-DF2": 2903, "PBEsol": 2562}, "with_anharmonicity_per_cm": 2765, "harmonic_with_D_per_cm": 2241, "bond_Å": {"r²SCAN+rVV10": 1.0, "rev-vdW-DF2": 1.015, "PBEsol": 1.038}, "force_constant_eV_per_Å2": 33.2, "hydrogen_bond": "1.72 Å from H to O"}, {"assignment": "bend of OH on two Hf", "at": "O117", "modes": 1, "harmonic_per_cm": {"r²SCAN+rVV10": 1088, "rev-vdW-DF2": 1078, "PBEsol": 1151}, "harmonic_with_D_per_cm": 788, "normal_intensity_km_per_mol": {"r²SCAN+rVV10": 1.0, "rev-vdW-DF2": 0.7, "PBEsol": 0.3}}, {"assignment": "bend of OH on two Hf", "at": "O117", "modes": 1, "harmonic_per_cm": {"r²SCAN+rVV10": 928, "rev-vdW-DF2": 930, "PBEsol": 1028}, "harmonic_with_D_per_cm": 674}, {"assignment": "bend of OH on Hf and Zr", "at": "O122", "modes": 1, "harmonic_per_cm": {"r²SCAN+rVV10": 777, "rev-vdW-DF2": 756, "PBEsol": 725}}, {"assignment": "Zr–O stretch of O on two Hf and Zr", "at": "O116", "share_percent": 34, "mixed_with": "skeletal bend at Hf on Cl and six O (23%)", "modes": 1, "harmonic_per_cm": {"r²SCAN+rVV10": 655, "rev-vdW-DF2": 635, "PBEsol": 642}, "harmonic_with_D_per_cm": 662, "bond_Å": {"r²SCAN+rVV10": 1.996, "rev-vdW-DF2": 2.006, "PBEsol": 1.995}, "force_constant_eV_per_Å2": 11.1}, {"assignment": "Zr–O stretch of OH on Hf and Zr", "at": "O122", "share_percent": 37, "mixed_with": "bend of OH on Hf and Zr (30%)", "coupling_percent": 5, "modes": 1, "harmonic_per_cm": {"r²SCAN+rVV10": 599, "rev-vdW-DF2": 584, "PBEsol": 588}, "normal_intensity_km_per_mol": {"r²SCAN+rVV10": 0.1, "rev-vdW-DF2": 0.1, "PBEsol": 0.2}, "bond_Å": {"r²SCAN+rVV10": 2.071, "rev-vdW-DF2": 2.079, "PBEsol": 2.065}, "force_constant_eV_per_Å2": 10.0}, {"assignment": "bend of OH on Hf and Zr", "at": "O122", "share_percent": 34, "mixed_with": "Zr–O stretch of OH on Hf and Zr (34%); symmetric Hf–O stretch of OH on two Hf (21%)", "coupling_percent": 4, "modes": 1, "harmonic_per_cm": {"r²SCAN+rVV10": 493, "rev-vdW-DF2": 473, "PBEsol": 471}}, {"assignment": "Hf–O stretch of OH on Hf and Zr", "at": "O122", "coupling_percent": 6, "modes": 1, "harmonic_per_cm": {"r²SCAN+rVV10": 438, "rev-vdW-DF2": 421, "PBEsol": 425}, "harmonic_with_D_per_cm": 426, "bond_Å": {"r²SCAN+rVV10": 2.144, "rev-vdW-DF2": 2.157, "PBEsol": 2.14}, "force_constant_eV_per_Å2": 6.5}], "strongest_left_out_for_their_coupling": ["antisymmetric Hf–O stretch of O on three Hf and Zr", "antisymmetric Hf–O stretch of OH on two Hf", "symmetric Hf–O stretch of OH on two Hf", "Zr–O stretch of O on three Hf and Zr", "Zr–Cl stretch of Cl on Hf and Zr", "skeletal bend at Hf on seven O"]}, "difference_spectrum": {"about": "r²SCAN+rVV10's harmonic spectrum of the moving groups alone, after the step less before, for a field along the normal, with Gaussian lines 20 cm⁻¹ wide at half height. These are its largest peaks above 1010 cm⁻¹ that come from the bands given, each as the km/mol of one line of the same height. A band that only shifts makes a loss beside a gain, though one of the two can be too low or too weak to be listed. Gases aren't included. Nor are any groups that were held, whose intensities can change by as much or more, as an adsorbate screens or turns them.", "peaks": [{"per_cm": 3811, "mostly": "O–H stretch of OH on Hf"}, {"per_cm": 3779, "gain": 1.3, "mostly": "O–H stretch of OH on Hf and Zr"}, {"per_cm": 3113, "mostly": "O–H stretch of hydrogen-bonded OH on two Hf"}, {"per_cm": 3073, "mostly": "O–H stretch of hydrogen-bonded OH on two Hf"}, {"per_cm": 1078, "mostly": "bend of OH on two Hf"}], "held_groups": "By PBEsol's forces in fields of ±0.1 V/Å, and with each bond as a local mode, the held bonds' stretches' summed normal intensity goes from 62 to 52 km/mol for 3 O–H."}, "run_times": ["r²SCAN+rVV10 relaxation in VASP, after a rough warm-up in PBEsol, 3 runs (126 to 129 atoms): 1,582 to 7,788 s each on 32 vCPUs (AMD EPYC).", "r²SCAN+rVV10 force constants and dipole derivatives by finite differences in VASP, after a rough warm-up in PBEsol, 8 runs (126 to 129 atoms): 2,068 to 9,610 s each on 32 vCPUs (AMD EPYC, Intel Xeon).", "rev-vdW-DF2 relaxation in VASP, after a rough warm-up in PBEsol, 3 runs (126 to 129 atoms): 1,130 to 11,230 s each on 16 vCPUs (AMD EPYC).", "rev-vdW-DF2 force constants and dipole derivatives by finite differences in VASP, after a rough warm-up in PBEsol, 6 runs (126 to 129 atoms): 2,646 to 13,643 s each on 16 vCPUs (AMD EPYC, Intel Xeon).", "PBEsol relaxation in VASP, after a rough warm-up in PBEsol, 3 runs (126 to 129 atoms): 1,282 to 9,622 s each on 16 vCPUs (AMD EPYC).", "PBEsol force constants and dipole derivatives by finite differences in VASP, after a rough warm-up in PBEsol, 6 runs (126 to 129 atoms): 1,502 to 10,608 s each on 16 vCPUs (AMD EPYC, Intel Xeon).", "PBEsol Born charges by perturbation theory in VASP, after a rough warm-up in PBEsol, 2 runs (126 to 129 atoms): 6,986 to 9,593 s each on 16 vCPUs (AMD EPYC).", "PBEsol forces in two fields along the normal in VASP, after a rough warm-up in PBEsol, 2 runs (126 to 129 atoms): 695 to 993 s each on 16 vCPUs (AMD EPYC)."]}